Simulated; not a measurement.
{"formula": "Sr3MnTiO7", "space_group": "I4mm", "property": "lattice thermal conductivity", "of": {"temperature_K": 300}, "method": {"name": "the phonons' Boltzmann equation with three-phonon, four-phonon and isotope scattering but none by spins, and wave-like tunnelling between branches, on forces from r²SCAN+U", "program": "The DFT code, phono3py 4.13 and FourPhonon 1.3, with our own scripts for the force constants", "known_error": "In our test of r²SCAN near 300 K on 44 crystals that are bonded in three dimensions, it lay typically 13% above single crystals' measured values and 50% above polycrystals', and one in ten was off by a factor of 2. None of those was a metal or a magnet, or held hydrogen."}, "notes": ["The crystal is taken as perfectly ordered, and any mixing of its elements on one kind of site, as in a solid solution, would usually lower the conductivity, and greatly if their masses differ widely.", "The conductivity is a mean over directions, for the perfect lattice as it is at 0 K, whether or not that survives to this temperature.", "The force constants were fitted to the forces in 58 randomly displaced supercells, with Born charges found by perturbation theory with PBEsol+U, on the crystal as relaxed in that, with a U of 3.9 eV on Mn.", "The strongest bonds set the cubic forces' share, which says little of a loosely held atom.", "The carriers' medians are weighted by the heat that each mode carries, and that of the free path needn't be the product of the other two. These medians follow whichever modes still carry the heat, so more scattering can raise them.", "Branches are counted from the lowest at each wavevector.", "The phonons' mesh has 726 wavevectors, and a listed mode's share of the heat is that of all its equivalent wavevectors together. The modes nearest Γ also stand for the longer waves that the mesh misses, so their shares, and those of the lowest frequencies, depend on the mesh.", "Tunnelling between branches is in the conductivity, and is left out of the shares of the heat and of the medians.", "An element's sites are numbered in the order in which the structure lists them.", "The heat capacity and the diffusivity too are the vibrations' alone.", "Wavevectors q are in the reciprocal axes of the conventional cell.", "The remaining notes are on the crystal's structure and ground state.", "In our tests on oxides, the gap in r²SCAN with a U missed measured ones by 0.5 eV on average, and was about as often too wide as too narrow.", "r²SCAN+U can choose the wrong magnetic order, or give one to a crystal that really has none."], "values": {"conductivity_W_per_m_K": 6.0, "conductivity_by_axis_W_per_m_K": {"a": 7.1, "b": 7.1, "c": 3.7}, "isotopically_pure_conductivity_W_per_m_K": 6.0, "conductivity_in_100_nm_grains_W_per_m_K": 4.5, "conductivity_by_axis_within_one_100_nm_grain_W_per_m_K": {"a": 5.7, "b": 5.7, "c": 2.3}, "frequency_below_which_heat_is_carried_in_100_nm_grains_cm-1": {"50%": 128, "90%": 386}, "percent_of_heat_by_the_lowest_three_branches_in_100_nm_grains": 42, "lattice_thermal_diffusivity_mm2_per_s": 2.2, "isochoric_heat_capacity_MJ_per_m3_K": 2.68, "heat_carriers": {"median_free_path_nm": 17, "median_speed_km_per_s": 3.8, "median_lifetime_ps": 4.9, "percent_of_heat_capacity_that_carries_half_the_heat": 1.1}, "frequency_below_which_heat_is_carried_cm-1": {"50%": 85, "90%": 362}, "percent_of_heat_by_frequency_cm-1": {"0 to 50": 24, "50 to 100": 31, "100 to 150": 10, "150 to 200": 8, "200 to 250": 5, "250 to 300": 3, "300 to 350": 7, "350 to 400": 7, "over 400": 5}, "percent_of_heat_by_branch": {"1": 19, "2": 20, "3": 18, "4": 2, "5": 3, "6": 1, "7 to 36": 38}, "modes_that_carry_the_most_heat": [{"branch": 3, "at": "q = (1/11, 0, 1/3)", "equivalent_wavevectors": 8, "frequency_cm-1": 67, "speed_km_per_s": 6.5, "lifetime_ps": 16, "percent_of_heat": 6.3}, {"branch": 1, "at": "q = (1/11, 0, 0)", "equivalent_wavevectors": 4, "frequency_cm-1": 31, "speed_km_per_s": 4.0, "lifetime_ps": 45, "percent_of_heat": 4.4}, {"branch": 2, "at": "q = (1/11, 0, 1/3)", "equivalent_wavevectors": 8, "frequency_cm-1": 41, "speed_km_per_s": 4.0, "lifetime_ps": 23, "percent_of_heat": 3.5}, {"branch": 3, "at": "q = (1/11, 0, 0)", "equivalent_wavevectors": 4, "frequency_cm-1": 56, "speed_km_per_s": 6.7, "lifetime_ps": 12, "percent_of_heat": 3.4}, {"branch": 2, "at": "q = (1/11, 0, 0)", "equivalent_wavevectors": 4, "frequency_cm-1": 35, "speed_km_per_s": 4.2, "lifetime_ps": 27, "percent_of_heat": 2.8}, {"branch": 3, "at": "q = (0, 0, 1/3)", "equivalent_wavevectors": 2, "frequency_cm-1": 39, "speed_km_per_s": 7.0, "lifetime_ps": 28, "percent_of_heat": 2.5}, {"branch": 2, "at": "q = (0, 0, 1/3)", "equivalent_wavevectors": 2, "frequency_cm-1": 22, "speed_km_per_s": 3.8, "lifetime_ps": 80, "percent_of_heat": 2.1}, {"branch": 1, "at": "q = (0, 0, 1/3)", "equivalent_wavevectors": 2, "frequency_cm-1": 22, "speed_km_per_s": 3.8, "lifetime_ps": 80, "percent_of_heat": 2.1}], "heat_capacity_weighted_anharmonic_linewidth_percent_of_frequency": 2.8, "cubic_forces_at_classical_thermal_displacements_percent_of_harmonic": 14, "four_phonon_percent_of_heat_carrying_phonons_scattering": 9, "tunnelling_percent_of_conductivity": 10}, "structure": {"cell": {"a": 3.854, "c": 20.213}, "sites": [["Sr", "2a", 0, 0, 0], ["Sr", "2a", 0, 0, 0.1797], ["Sr", "2a", 0, 0, 0.3682], ["Mn", "2a", 0, 0, 0.5853], ["Ti", "2a", 0, 0, 0.7792], ["O", "2a", 0, 0, 0.4912], ["O", "2a", 0, 0, 0.6799], ["O", "2a", 0, 0, 0.8763], ["O", "4b", 0, 0.5, 0.0865], ["O", "4b", 0, 0.5, 0.2782]], "relaxed_in": "r²SCAN+U (U = 1.7 eV on Mn and 1.4 eV on Ti)", "starting_structure": "a calculated one, made by putting other elements into a structure from the Materials Project or the Crystallography Open Database and relaxing it with the learned potential PET-OMat"}, "ground_state": {"method": "r²SCAN+U", "program": "dft", "energy_above_hull_meV_per_atom": 11, "magnetic_order": "antiferromagnetic"}, "notes_on_the_results": {"notes": ["The forces are those of the antiferromagnetic state that was calculated, at 0 K. Its spins then have less symmetry than the crystal, so the fit averages the force constants over their domains, and misses the harmonic forces by 1.4%. Heat that the spins carry is left out, and so is their scattering of phonons. That scattering would lower the lattice's part, above all where the spins are disordered. In our test at 300 K, MnF₂, MnO and MnTe, and NiO and Fe₂O₃ with a U, came out at 0.7 to 1.4 times their measured conductivities, but Cr₂O₃ at 3.4 times.", "The conductivity would be 10% higher without four-phonon scattering, and 2% lower in the relaxation-time approximation.", "Our own correction for the longest sound waves, which phono3py's mesh samples poorly, gives 12% of the conductivity.", "The grains' walls are taken to scatter every phonon. The conductivity in grains includes 0.63 W/(m K) of tunnelling, which was calculated again with the walls' scattering added to the modes' widths. The values by axis within one grain include tunnelling.", "Tunnelling isn't calculated again for the mean values without four-phonon scattering and with one isotope of each element, but is held at 0.62 W/(m K).", "By the fitted force constants, the lowest optical mode at Γ is 100 cm⁻¹, moving the atoms mostly perpendicular to c, with 73% of its kinetic energy on Sr (43% on Sr3 and 30% on Sr1) and 11% on O; and the lowest mode of the waves that double the cell, at the zone-boundary point q = (0, 0, 1), is 53 cm⁻¹, moving the atoms mostly perpendicular to c, with 55% of its kinetic energy on Sr (32% on Sr2 and 12% on Sr3), 23% on O, 12% on Mn and 11% on Ti. A mode can be low because its atoms are heavy, so these shares needn't show which atom is held most loosely.", "A separate calculation of its harmonic spectrum, by frozen waves, found no imaginary mode at its own wavevectors."]}, "run_times": {"this_property": ["Drawing of randomly displaced supercells: 2 s on 4 vCPUs (AMD EPYC).", "r²SCAN+U single point, 62 runs (spin-polarised): from 30 s (72 atoms, 12 k-points) to 2.4 min (120 atoms, 12 k-points) on 16 vCPUs (AMD EPYC), summing to 67 min.", "PBEsol+U single point (24 atoms, 36 k-points, spin-polarised): 26 s on 4 vCPUs (AMD EPYC).", "PBEsol+U single point, 2 runs (24 atoms, spin-polarised): 15 s (128 k-points) and 20 s (160 k-points) on 16 vCPUs (AMD EPYC).", "PBEsol+U relaxation (24 atoms, 64 k-points, spin-polarised, 5 steps): 17 s on 16 vCPUs (AMD EPYC).", "PBEsol+U single point with band energies, 2 runs (24 atoms, 128 k-points, spin-polarised): 16 s (bands at 8 k-points) and 35 s (bands at 99 k-points) on 16 vCPUs (AMD EPYC).", "PBEsol+U DFPT permittivity and Born charges with their ground state (24 atoms, 128 k-points, further k-points of its own for the field's response, spin-polarised): 2.4 min on 16 vCPUs (AMD EPYC).", "phono3py and FourPhonon, phonon Boltzmann transport with three-phonon scattering and randomly sampled four-phonon processes, after a fit of force constants to given forces (12 atoms, 726 three-phonon q-points): 5.7 min on 16 vCPUs (AMD EPYC).", "Together these used 20 vCPU-hours."]}}